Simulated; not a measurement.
{"formula": "Sc5TiIn6", "space_group": "Immm", "property": "electric field gradients and quadrupole couplings", "method": {"name": "r²SCAN", "program": "dft", "known_error": "In our tests on 74 crystals, none a known magnet or with a U, 83 quadrupole couplings lay typically 10% from the measured ones, but small ones can be far off, and in four salts with nearly degenerate d orbitals Fe's Mössbauer splittings were mostly 1.6 to 3 times too large."}, "notes": ["The gradients are for atoms at rest. Vzz is the tensor's principal value of largest size. A coupling is the size of eQVzz/h, for the isotope's tabulated quadrupole moment Q (Stone, IAEA, INDC(NDS)-0833, 2021). A site's number counts its element's sites in the structure's order.", "Spin–orbit coupling is left out, which can move the gradients at and beside In. In our tests it moved some heavy elements' by next to nothing, and Bi's in Bi₂Se₃ by over half.", "The gradients are those of the magnetic state, whose order, uneven filling of the orbitals or slight distortion can give a site a gradient or an asymmetry that the structure's symmetry forbids. Where it makes a site's atoms differ, the largest is given. An NQR line leaves out the hyperfine field of that order, which would split it.", "The remaining notes are on the crystal's structure and ground state.", "r²SCAN can give a metal moments that are too large, or that the real one lacks, and can choose the wrong order."], "caution": "Some of these results are doubtful; see the notes after them.", "values": {"sites": {"Sc1": {"Vzz_1e21_V_per_m2": 1.41, "asymmetry": 0.47, "isotope": "45Sc", "quadrupole_coupling_size_MHz": 7.5, "highest_NQR_line_MHz": 1.57}, "Sc2": {"Vzz_1e21_V_per_m2": 1.13, "asymmetry": 0.27, "isotope": "45Sc", "quadrupole_coupling_size_MHz": 6.0, "highest_NQR_line_MHz": 1.28}, "Sc3": {"Vzz_1e21_V_per_m2": 0.93, "asymmetry": 0.14, "isotope": "45Sc", "quadrupole_coupling_size_MHz": 4.93, "highest_NQR_line_MHz": 1.06}, "Ti": {"Vzz_1e21_V_per_m2": -0.6, "asymmetry": 0.23, "isotope": "49Ti", "quadrupole_coupling_size_MHz": 3.58, "highest_NQR_line_MHz": 0.764}, "In1": {"Vzz_1e21_V_per_m2": -14.1, "asymmetry": 0.09, "Vzz_axis": "along b", "isotope": "115In", "quadrupole_coupling_size_MHz": 263, "highest_NQR_line_MHz": 43.9}, "In2": {"Vzz_1e21_V_per_m2": -13.8, "asymmetry": 0.06, "Vzz_axis": "along b", "isotope": "115In", "quadrupole_coupling_size_MHz": 258, "highest_NQR_line_MHz": 43.1}}}, "structure": {"cell": {"a": 4.459, "b": 8.77, "c": 13.361}, "sites": [["Sc", "2a", 0, 0, 0], ["Sc", "4i", 0, 0, 0.3396], ["Sc", "4j", 0.5, 0, 0.1679], ["Ti", "2d", 0.5, 0, 0.5], ["In", "4h", 0, 0.2503, 0.5], ["In", "8l", 0, 0.2503, 0.1657]], "relaxed_in": "r²SCAN", "starting_structure": "a calculated one from the Alexandria database"}, "ground_state": {"method": "r²SCAN", "program": "dft", "energy_above_hull_meV_per_atom": 0, "magnetic_order": "antiferromagnetic"}, "notes_on_the_results": {"notes": ["By Löwdin's projections, In1's p orbital along the axis of Vzz holds 1.05 electrons, and the two across it 0.76 each on average; In2's p orbital along the axis of Vzz holds 1.04 electrons, and the two across it 0.76 each on average. These counts move charge from anions to cations, so they compare only between sites with like neighbours, and to about 0.03 electron. In our tests such counts followed large changes of a gradient, but not always those of about 10%.", "At Sc1, Sc2, Sc3 and Ti, a coarser mesh of k-points may change the gradient by up to a quarter, or by 0.04 × 10²¹ V/m² where it is small."]}, "run_times": {"this_property": ["r²SCAN single point with electric field gradients, 2 runs (24 atoms, spin-polarised): 47 s (180 k-points) and 87 s (384 k-points) on 16 vCPUs (AMD EPYC).", "r²SCAN single point (24 atoms, 200 k-points, spin-polarised): 1.9 min on 16 vCPUs (Intel Xeon).", "Together these used 66 vCPU-minutes."]}}